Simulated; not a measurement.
{"formula": "TaSi2", "space_group": "I4/mmm", "property": "orbital make-up of the electronic states", "method": {"name": "r²SCAN, with Löwdin's projections of the states", "program": "our DFT code", "known_error": "In our tests on 61 crystals, our DFT code and VASP agreed within 0.05 eV on a centre and 1 point on a share nine times in ten, but another choice of orbitals often changes a share by 10 to 60% of itself, and typically moves a centre by 0.1 eV, or by 0.3 for an early metal's d and 0.7 for a metal's p."}, "notes": ["Our DFT code projects the states on free atoms' orbitals, made orthogonal by Löwdin's method, and our own script averages over energy, so counts and shares are approximate.", "A shell's centre is the mean energy of the middle 80% of its filled states, over all its element's atoms, and its marks are the means around their 10% and 90% points. Its count includes its share of the bonds, so a formally empty shell has one too.", "Energies are from the Fermi level, and states are counted down to −17 eV. A shell may have gaps between its marks, so its centre is a mean and needn't be a level. Weight in a distant band can pull a mark far out, and the centre too.", "Densities of states are of both spins, and are converged to about 5%, except beside narrow peaks and in dips. Those at the Fermi level are averaged over about 0.1 eV, so beside a steep edge they take in its tail.", "The rest of the states lies in shells that aren't named, such as most elements' outer s, or in no orbital, as between the atoms. Most metals' empty p shells aren't projected on, so their neighbours' counts and shares take in part of that weight.", "These states are calculated without spin–orbit coupling, which would split Ta 5d."], "caution": "The crystal's structure or ground state is in some doubt; see the notes after the results.", "structure": {"cell": {"a": 3.267, "c": 8.153}, "sites": [["Ta", "2a", 0, 0, 0], ["Si", "4e", 0, 0, 0.3317]], "relaxed_in": "r²SCAN", "starting_structure": "a calculated one from the Alexandria database"}, "values": {"filled_shells": {"Ta 5d": {"electrons_per_atom": 4.4, "centre_eV": -2.49, "lower_mark_eV": -7.3, "upper_mark_eV": -0.7}, "Si 3p": {"electrons_per_atom": 2.7, "centre_eV": -3.82, "lower_mark_eV": -9.1, "upper_mark_eV": -1.0}}, "states_at_the_fermi_level_per_eV_per_atom": 0.26, "mean_states_per_eV_per_atom_in_ranges_from_the_fermi_level": {"−1.5 to 0 eV": 0.75, "−0.3 to 0 eV": 0.29, "0 to 0.3 eV": 0.23, "0 to 1.5 eV": 0.23}, "shares_at_the_fermi_level_percent": {"Ta 5d": 61, "Si 3p": 31, "the rest": 8}, "states_at_the_fermi_level_per_eV_per_atom_of_its_element": {"Ta 5d": 0.47, "Si 3p": 0.12}}, "ground_state": {"method": "r²SCAN", "program": "our DFT code", "energy_above_hull_meV_per_atom": 82, "magnetic_order": "none"}, "notes_on_the_results": {"notes": ["Within 1.5 eV of the Fermi level the density of states, per eV and atom and averaged over about 0.1 eV, is highest (1.58) at −1.15 eV. It stays above half of that from −1.88 to −0.93 eV. Within 1.5 eV of the Fermi level it is lowest (0.19) at +0.60 eV.", "The remaining notes are on the crystal's structure and ground state.", "The crystal lies 82 meV per atom above another structure of this formula, a measured one (COD 1532207) in space group P6_422."]}, "run_times": {"this_property": ["Our DFT code, r²SCAN single point with density of states (3 atoms, 12×12×12 k-mesh, 22×22×22 k-mesh for the density of states): 11 s on 4 vCPUs (AMD EPYC)."]}}